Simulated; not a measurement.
{"formula": "Hf2PdH2", "space_group": "I4/mmm", "property": "electric field gradients and quadrupole couplings", "method": {"name": "r²SCAN", "program": "our DFT code", "known_error": "In our tests on 74 crystals, 83 quadrupole couplings of various elements lay typically 10% from the measured ones, and within 25% four times in five, though small ones can be far off."}, "notes": ["The gradients are for atoms at rest. Vzz is the tensor's principal value of largest size. A coupling is the size of eQVzz/h, for the isotope's tabulated quadrupole moment Q (Stone, IAEA, INDC(NDS)-0833, 2021).", "Spin–orbit coupling is left out, which can move the gradients at and beside Hf. In our tests it moved some heavy elements' by next to nothing, and Bi's in Bi₂Se₃ by over half.", "The gradient at Pd is what is left of large parts that cancel. In our repeats of gradients over 0.3 × 10²¹ V/m² that passed our other checks, our DFT code's and VASP's sizes differed by over a quarter at 3 of 36 sites of Pd and 12 of 55 of Pt.", "Our tests had no ²H."], "caution": "Some of these results are doubtful; see the notes after them.", "values": {"sites": {"Hf": {"Vzz_1e21_V_per_m2": null}, "Pd": {"Vzz_1e21_V_per_m2": -5.51, "asymmetry": 0.0, "isotope": "105Pd", "quadrupole_coupling_size_MHz": 87.9, "highest_NQR_line_MHz": 26.4}, "H": {"Vzz_1e21_V_per_m2": 0.06, "asymmetry": 0.0, "Vzz_axis": "along c", "isotope": "2H", "quadrupole_coupling_size_MHz": 0.0045, "highest_NQR_line_MHz": 0.0034}}}, "structure": {"cell": {"a": 3.201, "c": 12.17}, "sites": [["Hf", "4e", 0, 0, 0.3576], ["Pd", "2a", 0, 0, 0], ["H", "4d", 0, 0.5, 0.25]], "relaxed_in": "r²SCAN", "starting_structure": "a calculated one from the Materials Project"}, "ground_state": {"method": "r²SCAN", "program": "our DFT code", "energy_above_hull_meV_per_atom": 51, "magnetic_order": "none"}, "notes_on_the_results": {"notes": ["In 10²¹ V/m², Vzz comes out as −0.31 (asymmetry 0.00) at Hf. That isn't given as a value, since it changes much with the k-points.", "At Pd, a coarser mesh of k-points may change the gradient by up to a quarter, or by 0.04 × 10²¹ V/m² where it is small."]}, "run_times": {"this_property": ["Our DFT code, r²SCAN single point with electric field gradients, 2 runs (5 atoms): 13 s (3,087 k-points) and 21 s (6,561 k-points) on 4 vCPUs (AMD EPYC)."]}}